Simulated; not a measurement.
{"formula": "Ta6PtIn", "space_group": "Pm-3", "property": "relaxed structure and formation energy", "method": {"name": "r²SCAN", "program": "our DFT code", "known_error": "On alloys and other crystals with few anions or none in our tests, it missed measured formation enthalpies by 0.05 eV per atom and volumes by 1.5% on average. Its competing phases and elements may have used any of our builds. Put on one zero, their energies agreed within 0.13 meV per atom in nine of ten, but about one magnetic run in fifty ended in another state."}, "notes": ["A learned potential took the relaxation's first steps, and DFT finished it. No distortion of lower symmetry was looked for, except any that an order of spins or orbitals brings, so the crystal may be unstable against one.", "The values with spin–orbit coupling rest on a further run, with no atom moved. All the others leave it out. In our tests on six compounds, our DFT code and VASP differed by 0.01 eV per atom on average in the coupling's effect on the formation energy.", "The hull is built from a list of measured and predicted phases of these elements, in the same method. Most of those were relaxed by a learned potential and then loosely by DFT, which in a few left the potential's cell as it was.", "In our tests the cohesive energies of 22 transition metals missed by 0.4 eV per atom on average, and a compound carries its elements' errors in proportion.", "The states at the Fermi level are averaged over about 0.1 eV.", "The formation energy is relative to bcc Ta, fcc Pt and tetragonal In.", "Our list of phases has no other structure of this formula, so none was compared."], "caution": "Some of these results are doubtful; see the notes after them.", "values": {"formation_energy_eV_per_atom": -0.174, "energy_above_hull_meV_per_atom": 82, "cohesive_energy_eV_per_atom": 7.15, "band_gap_eV": 0.0, "states_at_fermi_level_per_eV_per_atom": 1.32, "unenhanced_sommerfeld_coefficient_mJ_per_K2_per_mol_of_atoms": 3.11, "density_g_per_cm3": 16.22, "volume_Å3_per_atom": 17.86, "magnetic_order": "none", "formation_energy_with_spin_orbit_eV_per_atom": -0.193, "band_gap_with_spin_orbit_eV": 0.0, "states_at_fermi_level_with_spin_orbit_per_eV_per_atom": 1.11, "dimensions_of_bonding": 3, "is_polar": false, "nearest_neighbours_Å": {"Ta–Ta": 2.57, "Ta–Pt": 2.91, "Ta–In": 2.93}, "neighbours": {"Ta": "10 Ta (1 at 2.57, 1 at 2.66 and 8 at 3.20 Å), 2 Pt at 2.91 Å and 2 In at 2.93 Å", "Pt": "12 Ta at 2.91 Å [icosahedron]", "In": "12 Ta at 2.93 Å [icosahedron]"}, "lowest_mixture_of_other_formulas": [{"formula": "Ta13Pt3", "space_group": "Pmmm", "share_of_atoms": 0.667, "formation_energy_eV_per_atom": -0.381, "structure_is_from": "our own calculations"}, {"formula": "Ta", "space_group": "P-42_1m", "share_of_atoms": 0.208, "formation_energy_eV_per_atom": -0.01, "lies_below_the_elements_reference": true, "structure_is_from": "the Materials Project"}, {"formula": "In", "share_of_atoms": 0.125}], "energy_above_that_mixture_meV_per_atom": 82}, "structure": {"cell": {"a": 5.228}, "sites": [["Ta", "6f", 0.2454, 0, 0.5], ["Pt", "1a", 0, 0, 0], ["In", "1b", 0.5, 0.5, 0.5]], "relaxed_in": "r²SCAN", "before_relaxation": {"source": "a guess, made by putting other elements into a structure that a learned potential had relaxed, and scaling its cell", "space_group": "Pm-3", "cell": {"a": 5.258}, "sites": [["Ta", "6f", 0.2438, 0, 0.5], ["Pt", "1a", 0, 0, 0], ["In", "1b", 0.5, 0.5, 0.5]]}}, "notes_on_the_results": {"notes": ["No lower state came from starting with parallel or opposed spins.", "Spin–orbit coupling's change in the states at the Fermi level is so large that it may come from a sharp peak in the density of states, and is then unreliable."]}, "run_times": {"relaxation_and_ground_state": ["The learned potential PET-MAD, first guess at the structure, which DFT may not use (8 atoms): 16 s on 4 vCPUs (AMD EPYC).", "Our DFT code, r²SCAN single point, 13 runs (8 atoms): from 5 s (256 k-points, light settings) to 20 s (250 k-points, spin-polarised, light settings) on 4 vCPUs (AMD EPYC), summing to 2.5 min.", "Our DFT code, r²SCAN single point, 4 runs (16 atoms, spin-polarised, light settings): from 10 s (5×5×5 k-mesh) to 20 s (128 k-points) on 16 vCPUs (AMD EPYC), summing to 54 s.", "Our DFT code, r²SCAN relaxation (8 atoms, 250 k-points, 5 steps): 11 s on 4 vCPUs (AMD EPYC).", "Our DFT code, r²SCAN single point with band energies (8 atoms, 432 k-points, bands at 100 k-points): 11 s on 4 vCPUs (AMD EPYC).", "Our DFT code, r²SCAN single point with density of states (8 atoms, 128 k-points, 1,024-point k-mesh for the density of states): 8 s on 4 vCPUs (AMD EPYC).", "Our DFT code, r²SCAN+SOC single point with density of states (8 atoms, 128 k-points, 1,024-point k-mesh for the density of states): 15 s on 16 vCPUs (AMD EPYC).", "Together these used 31 vCPU-minutes."]}}